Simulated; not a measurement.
{"formula": "Na3TmSi2O7", "space_group": "P6_3", "property": "orbital make-up of the electronic states", "method": {"name": "r²SCAN, with Löwdin's projections of the states", "program": "our DFT code", "known_error": "In our tests on 61 crystals, our DFT code and VASP agreed within 0.05 eV on a centre and 1 point on a share nine times in ten, but another choice of orbitals often changes a share by 10 to 60% of itself, and typically moves a centre by 0.1 eV, or by 0.3 for an early metal's d and 0.7 for a metal's p."}, "notes": ["Our DFT code projects the states on free atoms' orbitals, made orthogonal by Löwdin's method, and our own script averages over energy, so counts and shares are approximate.", "A shell's centre is the mean energy of the middle 80% of its filled states, over all its element's atoms, and its marks are the means around their 10% and 90% points. Its count includes its share of the bonds, so a formally empty shell has one too.", "What a shell has below the lowest energy that is counted, as in the 2s bands of N, O and F, is left out, so its count can be short.", "Energies are from the valence-band top, and states are counted down to −12 eV. A shell may have gaps between its marks, so its centre is a mean and needn't be a level. Weight in a distant band can pull a mark far out, and the centre too.", "The shares of the highest filled and the lowest empty state are means over any states that are degenerate with them. Those within 0.3 eV can differ, since a flatter band nearby can outweigh that state.", "The d shell of Tm is wide enough to take in part of the neighbours' states, so its weight in the filled states can be too high.", "The remaining notes are on the crystal's structure and ground state.", "Tm is calculated as trivalent, with its 4f electrons held in the core, so their moment and levels are left out. Its PAW file is pslibrary's, regenerated with an added f projector that was set by agreement with VASP.", "Tm's empty 4f level may really lie below the conduction band, and narrow the gap.", "The gap in r²SCAN is usually too narrow, unless a real 4f level lies inside it."], "caution": "Some of these results are doubtful; see the notes after them.", "structure": {"cell": {"a": 9.35, "c": 13.653}, "sites": [["Na", "2a", 0, 0, 0], ["Na", "2b", "1/3", "2/3", 0.2212], ["Na", "2b", "1/3", "2/3", 0.7491], ["Na", "6c", 0.0163, 0.6853, 0.5892], ["Na", "6c", 0.014, 0.6829, 0.9123], ["Tm", "2a", 0, 0, 0.2503], ["Tm", "2b", "1/3", "2/3", 0.5185], ["Tm", "2b", "1/3", "2/3", 0.9786], ["Si", "6c", 0.0194, 0.672, 0.1413], ["Si", "6c", 0.0191, 0.6723, 0.3603], ["O", "6c", 0.0448, 0.1961, 0.6401], ["O", "6c", 0.0488, 0.1984, 0.8594], ["O", "6c", 0.1025, 0.681, 0.251], ["O", "6c", 0.1259, 0.5155, 0.8796], ["O", "6c", 0.1265, 0.5148, 0.6208], ["O", "6c", 0.1691, 0.7304, 0.4384], ["O", "6c", 0.1741, 0.7282, 0.0666]], "relaxed_in": "r²SCAN", "starting_structure": "a calculated one from the Materials Project"}, "values": {"filled_shells": {"Tm 5d": {"electrons_per_atom": 1.2, "centre_eV": -2.55, "lower_mark_eV": -4.5, "upper_mark_eV": -0.8}, "Si 3p": {"electrons_per_atom": 0.9, "centre_eV": -3.51, "lower_mark_eV": -5.2, "upper_mark_eV": -1.7}, "O 2p": {"electrons_per_atom": 5.2, "centre_eV": -1.94, "lower_mark_eV": -4.6, "upper_mark_eV": -0.3}}, "shares_within_0.3_eV_of_the_valence_band_top_percent": {"O 2p": 97, "Tm 5d": 1, "the rest": 2}, "shares_within_0.3_eV_of_the_conduction_band_bottom_percent": {"Tm 5d": 4, "O 2p": 3, "the rest": 93}, "shares_of_the_highest_filled_state_percent": {"O 2p": 98, "the rest": 2}, "shares_of_the_lowest_empty_state_percent": {"Tm 5d": 3, "O 2p": 1, "the rest": 96}}, "ground_state": {"method": "r²SCAN", "program": "our DFT code", "energy_above_hull_meV_per_atom": 9, "magnetic_order_without_4f_moments": "none"}, "notes_on_the_results": {"notes": ["The rest of the states lies in shells that aren't named, such as most elements' outer s, or in no orbital, as between the atoms. At the conduction-band bottom it is so large that the named shells are a poor description. Most metals' empty p shells aren't projected on, so their neighbours' counts and shares take in part of that weight."]}, "run_times": {"this_property": ["Our DFT code, r²SCAN single point with density of states (78 atoms, 3×3×3 k-mesh, 196-point k-mesh for the density of states): 4.6 min on 16 vCPUs (AMD EPYC)."]}}